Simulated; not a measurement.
{"formula": "MnCo5Zn2", "space_group": "I4/mmm", "property": "Bader charges", "method": {"name": "r²SCAN, with Bader's analysis of the density", "program": "our DFT code", "known_error": "In our tests on over 100 crystals, our DFT code's and VASP's mean charges of an element differed by 0.01 e in the median, and by about 0.3 e at most, in perchlorates, where our DFT code's match a calculation with all the electrons."}, "notes": ["Sites are numbered by element in the order of the structure's list, and are given only where an element's atoms differ by 0.05 e or more.", "A Bader charge is not an oxidation state: in a salt it's usually smaller, and in an alloy it also counts how the atoms share the space.", "Our own script averages the atoms' charges, and gives any maximum of the density on a bond between two like atoms of a non-metal or metalloid to those atoms.", "Electrons between the atoms, as in an electride, count as an atom's unless the density has a maximum there.", "The remaining notes are on the crystal's structure and ground state.", "r²SCAN puts the magnetic metals Cr, Fe and Co too low in energy beside many of their compounds, so one that has been made can seem unstable, most of all where that element is among its competing phases.", "r²SCAN can give a metal moments that are too large, or that the real one lacks, and can choose the wrong order."], "values": {"mean_charges_e": {"Mn": 0.49, "Co": -0.13, "Zn": 0.07}, "charges_of_unlike_sites_e": {"Co1": 0.04, "Co2": -0.17}, "mean_basin_volumes_Å3": {"Mn": 10.4, "Co": 11.9, "Zn": 11.8}}, "structure": {"cell": {"a": 4.051, "c": 11.364}, "sites": [["Mn", "2a", 0, 0, 0], ["Co", "2b", 0, 0, 0.5], ["Co", "8g", 0, 0.5, 0.1199], ["Zn", "4e", 0, 0, 0.25]], "relaxed_in": "r²SCAN", "starting_structure": "a calculated one from the Alexandria database"}, "ground_state": {"method": "r²SCAN", "program": "our DFT code", "energy_above_hull_meV_per_atom": 67, "magnetic_order": "antiferromagnetic"}, "run_times": {"this_property": ["Our DFT code, r²SCAN single point with Bader charges (16 atoms, 432 k-points, spin-polarised): 41 s on 16 vCPUs (AMD EPYC)."]}}